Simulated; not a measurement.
{"formula": "Na2VO(P2O7)", "space_group": "P4bm", "property": "dielectric response", "method": {"name": "r²SCAN+U (U = 1 eV on V) finite displacements for the vibrations and the Born charges, by forces and Berry phases, and HSE06 perturbation theory for the electronic permittivity, at 0 K, in its magnetic order", "program": "dft", "known_error": "In our tests of this method on magnetic insulators in which HSE06 gave a value, most of them with a U, the electronic permittivity was typically 5% from the measured one (12 crystals, whose mean errors reached 10%), and the static one typically 7% (15, many measured at room temperature, whose mean errors reached 21%)."}, "notes": ["Perturbation theory here doesn't take r²SCAN with spin, so the electronic permittivity is HSE06's, on the same structure.", "The indices and the reflectance, at normal incidence, hold well below the gap and above the vibrations, and the polarisability is by Clausius and Mossotti's relation. A single permittivity is a mean over directions, and the single index and the reflectance follow from the mean electronic permittivity. The principal indices are listed lowest first, and the birefringence is their spread.", "Tensors have x along a and y in the plane of a and b, and a Born tensor is that of the atom at its site's listed position, with a row for each direction of the field. An element's sites are numbered in the structure's order.", "The listed frequencies are harmonic, at Γ and transverse, with each degenerate set given once, and a negative one is imaginary. Stability away from Γ wasn't calculated.", "The remaining notes are on the crystal's structure and ground state.", "A real form can lie above another if it is made at high pressure or temperature. DFT can also misrank two forms, as r²SCAN puts rutile above anatase, and hcp Co above bcc.", "r²SCAN+U can choose the wrong magnetic order, or give one to a crystal that really has none.", "A U can give moments to a compound with one d electron that really has none, as it does the metal SrVO₃, and VO₂, whose ions really pair."], "caution": "The crystal's structure or ground state is in some doubt; see the notes after the results.", "structure": {"cell": {"a": 8.251, "c": 4.88}, "sites": [["Na", "4c", 0.1744, 0.6744, 0], ["V", "2a", 0, 0, 0.4469], ["P", "4c", 0.3707, 0.8707, 0.4607], ["O", "2a", 0, 0, 0.7727], ["O", "2b", 0.5, 0, 0.3385], ["O", "4c", 0.3719, 0.8719, 0.7658], ["O", "8d", 0.0772, 0.2127, 0.3236]], "relaxed_in": "r²SCAN+U (U = 1 eV on V)", "starting_structure": "a calculated one from the Materials Project"}, "values": {"static_permittivity": null, "electronic_permittivity": 2.53, "ionic_permittivity": null, "refractive_index": 1.59, "principal_refractive_indices": [1.551, 1.61, 1.61], "birefringence": 0.06, "reflectance_below_the_gap": 0.052, "electronic_polarisability_Å3_per_formula_unit": 13.4, "static_permittivity_tensor": null, "electronic_permittivity_tensor": [[2.59, 0, 0], [0, 2.59, 0], [0, 0, 2.4]], "born_charges_e": [{"site": "Na", "mean": 1.19, "tensor": [[1.14, 0.03, 0.01], [0.03, 1.14, 0.01], [0, 0, 1.29]]}, {"site": "V", "mean": 3.3, "tensor": [[3.67, 0.02, 0], [-0.02, 3.67, 0], [0, 0, 2.55]]}, {"site": "P", "mean": 3.54, "tensor": [[4.01, -0.13, 0.07], [-0.13, 4.01, 0.07], [0.02, 0.02, 2.6]]}, {"site": "O1", "mean": -1.06, "tensor": [[-0.68, 0, 0], [0, -0.68, 0], [0, 0, -1.82]]}, {"site": "O2", "mean": -1.88, "tensor": [[-2.28, -1.25, 0], [-1.25, -2.28, 0], [0, 0, -1.07]]}, {"site": "O3", "mean": -1.33, "tensor": [[-1.19, 0.01, 0.01], [0.01, -1.19, 0.01], [-0.01, -0.01, -1.62]]}, {"site": "O4", "mean": -1.79, "tensor": [[-1.32, -0.72, -0.04], [-0.69, -3.0, -0.25], [-0.01, -0.04, -1.05]]}], "infrared_active_frequencies_cm-1": [19, 43, 91, 95, 95, 137, 143, 148, 167, 177, 203, 239, 245, 271, 302, 347, 387, 435, 495, 512, 586, 600, 630, 693, 918, 1019, 1047, 1057, 1084, 1194, 1224], "permittivity_that_each_adds": null, "other_optical_frequencies_cm-1": [-38, -25, 91, 100, 117, 121, 129, 152, 205, 218, 297, 385, 417, 473, 483, 509, 524, 621, 702, 1018, 1037, 1063, 1189, 1204], "highest_polar_longitudinal_frequency_cm-1": 1271}, "ground_state": {"method": "r²SCAN+U", "program": "dft", "energy_above_hull_meV_per_atom": 48, "magnetic_order": "antiferromagnetic"}, "notes_on_the_results": {"notes": ["The static permittivity is too unsure to count as a result. A vibration at Γ is imaginary, at 38i cm⁻¹, so in r²SCAN+U the crystal would distort, unless zero-point motion or heat holds it. The ions' response holds only at a minimum. Moving the atoms along the vibration at 38i cm⁻¹ would lower the space group to P4. As calculated, the static permittivity would be 55.7 in the plane of a and b and 5.79 along c, with a mean of 39.0.", "The lowest optical vibration's kinetic energy is 57% Na and 39% O, and the highest one's 57% O and 43% P.", "By site, the lowest vibration's kinetic energy is 57% Na, 29% O4 and 10% O3.", "For comparison, the crystal was relaxed again and calculated wholly in PBEsol, with a U of 2.4 eV on V. Its volume there is 1.0% larger. Its gap on the k-mesh is then 2.56 eV. That gives a mean electronic permittivity of 2.75 and no firm static one, with the lowest vibration at 41i cm⁻¹. That relaxation, and any run in PBEsol with phonons or Berry phases, count in this record's times, but not in its values.", "The remaining notes are on the crystal's structure and ground state.", "Another structure of this formula, one from the Materials Project in space group P2_1/c, lies 38 meV per atom below the crystal."]}, "run_times": {"this_property": ["r²SCAN+U finite-difference Γ-point phonons with their ground state (26 atoms, 54 k-points, spin-polarised): 16 min on 16 vCPUs (Intel Xeon).", "r²SCAN+U single point with Berry-phase polarisation, 28 runs (26 atoms, 96 k-points, spin-polarised): 14 to 66 s each on 16 vCPUs, summing to 20 min.", "HSE06 single point (26 atoms, 16 k-points, spin-polarised): 88 s on 16 vCPUs (AMD EPYC).", "HSE06 DFPT permittivity and Born charges with their ground state (26 atoms, 16 k-points, further k-points of its own for the field's response, spin-polarised): 7.1 min on 32 vCPUs (Intel Xeon).", "PBEsol+U single point, 2 runs (26 atoms, 24 k-points, spin-polarised): 15 to 21 s each on 4 vCPUs (Intel Xeon).", "PBEsol+U single point (26 atoms, 128 k-points, spin-polarised): 22 s on 16 vCPUs (Intel Xeon).", "PBEsol+U search for the lowest filling of the orbitals (26 atoms, 8 k-points, spin-polarised, light settings): 16 s on 4 vCPUs (Intel Xeon).", "PBEsol+U relaxation (26 atoms, 24 k-points, spin-polarised, 6 steps): 11 s on 16 vCPUs (Intel Xeon).", "PBEsol+U single point with band energies, 2 runs (26 atoms, 128 k-points, spin-polarised): 8 s (bands at 3 k-points) and 36 s (bands at 42 k-points) on 16 vCPUs.", "PBEsol+U DFPT Γ-point phonons, permittivity and Born charges with their ground state (26 atoms, 54 k-points, further k-points of its own for the field's response, spin-polarised): 83 s on 16 vCPUs (AMD EPYC).", "Together these used 15 vCPU-hours."]}}